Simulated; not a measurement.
{"formula": "Cs4Ga2Se5", "space_group": "P-1", "property": "orbital make-up of the electronic states", "method": {"name": "r²SCAN+rVV10, with Löwdin's projections of the states", "program": "our DFT code", "known_error": "In our tests on 61 crystals, our DFT code and VASP agreed within 0.05 eV on a centre and 1 point on a share nine times in ten, but another choice of orbitals often changes a share by 10 to 60% of itself, and typically moves a centre by 0.1 eV, or by 0.3 for an early metal's d and 0.7 for a metal's p."}, "notes": ["Our DFT code projects the states on free atoms' orbitals, made orthogonal by Löwdin's method, and our own script averages over energy, so counts and shares are approximate.", "A shell's centre is the mean energy of the middle 80% of its filled states, over all its element's atoms, and its marks are the means around their 10% and 90% points. Its count includes its share of the bonds, so a formally empty shell has one too.", "Energies are from the valence-band top, and states are counted down to −17 eV. A shell may have gaps between its marks, so its centre is a mean and needn't be a level. Weight in a distant band can pull a mark far out, and the centre too.", "The shares of the highest filled and the lowest empty state are means over any states that are degenerate with them. Those within 0.3 eV can differ, since a flatter band nearby can outweigh that state.", "The rest of the states lies in shells that aren't named, such as most elements' outer s, or in no orbital, as between the atoms. Most metals' empty p shells aren't projected on, so their neighbours' counts and shares take in part of that weight.", "The empty d shell of Cs isn't projected on, so the other atoms' shares take in part of that weight.", "These states are calculated without spin–orbit coupling, which would split Cs 5p and Se 4p.", "The remaining notes are on the crystal's structure and ground state.", "The gap in r²SCAN+rVV10 is typically 20 to 30% too narrow, by our tests."], "structure": {"cell": {"a": 7.726, "b": 9.436, "c": 11.179, "alpha": 75.84, "beta": 87.34, "gamma": 80.62}, "sites": [["Cs", "2i", 0.0375, 0.1155, 0.2459], ["Cs", "2i", 0.2127, 0.5763, 0.3683], ["Cs", "2i", 0.4194, 0.8249, 0.5885], ["Cs", "2i", 0.4176, 0.7918, 0.9981], ["Ga", "2i", 0.0947, 0.4127, 0.9015], ["Ga", "2i", 0.2723, 0.2186, 0.7088], ["Se", "2i", 0.092, 0.1602, 0.9003], ["Se", "2i", 0.1382, 0.1922, 0.5315], ["Se", "2i", 0.2034, 0.4543, 0.0885], ["Se", "2i", 0.2687, 0.4837, 0.7191], ["Se", "2i", 0.4422, 0.9166, 0.2623]], "relaxed_in": "r²SCAN+rVV10", "starting_structure": "a measured one from the Crystallography Open Database"}, "values": {"filled_shells": {"Cs 5p": {"electrons_per_atom": 6.0, "centre_eV": -8.06, "lower_mark_eV": -8.5, "upper_mark_eV": -7.8}, "Ga 4s": {"electrons_per_atom": 1.0, "centre_eV": -6.56, "lower_mark_eV": -12.8, "upper_mark_eV": -4.7}, "Ga 4p": {"electrons_per_atom": 1.8, "centre_eV": null, "lower_mark_eV": null, "upper_mark_eV": -1.5}, "Se 4p": {"electrons_per_atom": 4.9, "centre_eV": -1.28, "lower_mark_eV": -4.1, "upper_mark_eV": -0.2}}, "shares_within_0.3_eV_of_the_valence_band_top_percent": {"Se 4p": 95, "the rest": 5}, "shares_within_0.3_eV_of_the_conduction_band_bottom_percent": {"Ga 4s": 35, "Se 4p": 33, "Ga 4p": 4, "the rest": 28}, "shares_of_the_highest_filled_state_percent": {"Se 4p": 96, "the rest": 4}, "shares_of_the_lowest_empty_state_percent": {"Ga 4s": 37, "Se 4p": 27, "Ga 4p": 4, "the rest": 32}}, "ground_state": {"method": "r²SCAN+rVV10", "program": "our DFT code", "energy_above_hull_meV_per_atom": 3, "magnetic_order": "none"}, "notes_on_the_results": {"notes": ["Part of Ga 4p lies far down, among the s bands, which pull its lower mark down to −12.1 eV, and can pull its centre too, which comes out at −5.17 eV, so neither is given as a value.", "The highest energy at which Cs 5p holds most of the states is −7.74 eV, and the next band begins 1.95 eV above that."]}, "run_times": {"this_property": ["Our DFT code, r²SCAN+rVV10 single point with density of states (22 atoms, 36 k-points, 240-point k-mesh for the density of states): 2.3 min on 16 vCPUs (AMD EPYC)."]}}